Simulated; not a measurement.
{"formula": "TlCaCo2Br8", "space_group": "P-1", "property": "magnetic ground state among collinear orders", "method": {"name": "r²SCAN+U+rVV10 (U = 2.3 eV on Co)", "program": "dft", "known_error": "On oxides and halides with a U in our tests, it told rightly whether a magnet has a net moment or is an antiferromagnet in 158 of 184, missed measured ordered moments by 0.3 μB on average, and gave an order to 10 of 11 that really have none. Its competing phases and elements may have used any of our builds. Put on one zero, their energies agreed within 0.13 meV per atom in nine of ten, but about one magnetic run in fifty ended in another state."}, "notes": ["The moments are spins alone, and a site's is that within a sphere whose radius is about 0.4 of its atom's shortest bond.", "A label such as Br3 counts that element's sites, in the structure's order.", "The values with spin–orbit coupling rest on a further run, with no atom moved and the spins started along c. All the others leave it out.", "In our tests on five chlorides and bromides, the gap in r²SCAN with a U was up to 1.5 eV too narrow.", "With a U, an order of the d orbitals can distort a crystal far more than it really does."], "caution": "Some of these results are doubtful; see the notes after them.", "structure": {"cell": {"a": 6.709, "b": 6.714, "c": 9.912, "alpha": 92.86, "beta": 105.24, "gamma": 119}, "sites": [["Tl", "1a", 0, 0, 0], ["Ca", "1g", 0, 0.5, 0.5], ["Co", "2i", 0.4836, 0.2351, 0.7519], ["Br", "2i", 0.1041, 0.2148, 0.6862], ["Br", "2i", 0.2103, 0.4223, 0.2966], ["Br", "2i", 0.3964, 0.7341, 0.9933], ["Br", "2i", 0.4634, 0.8876, 0.6604]], "relaxed_in": "r²SCAN+U+rVV10 (U = 2.3 eV on Co)", "starting_structure": "a calculated one from the Alexandria database"}, "values": {"magnetic_order": "antiferromagnetic", "kind_of_order_is_decided_in_this_method": false, "net_moment_μB_per_formula_unit": 0.0, "site_moments_μB": {"Co": [2.62, -2.62], "Br3": [0.29, -0.29], "Br2": [0.05, -0.05], "Br1": [0.08, -0.08], "Br4": [0.05, -0.05]}, "with_spin_orbit": {"sizes_of_spin_moments_μB": {"Co": 2.62, "Br": {"from": 0.04, "to": 0.28}}}, "without_it_on_the_same_k_points": {"sizes_of_spin_moments_μB": {"Co": 2.62, "Br": {"from": 0.05, "to": 0.29}}}, "list_of_orders": [{"order": "the ground state's order (spins opposed in none of the Co–Co pairs at 5.82 Å, all at 5.88 Å and none at 6.21 Å)", "energy_meV_per_magnetic_atom": -0.8}, {"order": "spins opposed in none of the Co–Co pairs at 5.82 Å, none at 5.88 Å and all at 6.21 Å", "energy_meV_per_magnetic_atom": -0.8}, {"order": "spins opposed in none of the Co–Co pairs at 5.82 Å, all at 5.88 Å and all at 6.21 Å", "energy_meV_per_magnetic_atom": -0.6}, {"order": "parallel spins", "energy_meV_per_magnetic_atom": 0}, {"order": "spins opposed in all of the Co–Co pairs at 5.82 Å, none at 5.88 Å and all at 6.21 Å", "energy_meV_per_magnetic_atom": 2.4}]}, "ground_state": {"method": "r²SCAN+U+rVV10", "program": "dft", "energy_above_hull_meV_per_atom": 117}, "notes_on_the_results": {"notes": ["By their coarse meshes of k-points, the list's energies can be several meV off.", "The crystal's relaxation began in space group R-3 with 12 atoms in the primitive cell, and didn't keep that symmetry.", "The magnetic order is undecided, since the lowest states are too close to rank with confidence. One of them has a net moment of 7.0 μB per formula unit, and the values are for another. Spins are parallel out to 5.82 Å, and opposed in all of the Co–Co pairs at 5.88 Å and in none at 5.99 Å. The spins form (1 0 −1) layers 2.6 to 3.0 Å apart, two up and two down.", "This is the lowest state found from 23 collinear starts. The list's distances and energies, per Co, are from rougher runs with fewer k-points, on the structure relaxed from parallel spins. With the full k-points, and relaxed only where that promised a gain, this state lies 0.8 meV per Co below parallel spins. Relaxing this order promised next to no gain, so its structure is the one to which the parallel start relaxed. The list leaves out further states, from +2.6 up.", "The electrons with a U may settle in several states, and this is the lowest that a search found in this cell. The orbitals with a U have less symmetry than the starting structure, and the atoms were free to follow."]}}